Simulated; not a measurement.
{"formula": "Cd2Si2AsP3", "space_group": "C2", "property": "point defect", "of": {"defect": "P vacancy", "site": ["P", "4c", 0.2497, 0.2394, 0.2969]}, "method": {"name": "HSE06 supercell at one k-point, with the atoms held where r²SCAN left them after a search in PBEsol, and corrected for its size", "program": "VASP 6.6.1, with our DFT code for the band gap and the permittivities, and pydefect 0.10.1 for the correction", "known_error": "Seven anion vacancies' levels were 0.5 eV from measured ones on average."}, "notes": ["VASP then ran HSE06 on six of the defect's structures and on the perfect cell, with the atoms held. Those are the states that were stable in r²SCAN or might become so, and the hybrid hasn't tested any other charge. The valence-band top is the perfect cell's highest level, moved by r²SCAN's step from its k-point to the true top, and the gap of 1.9 eV is HSE06's by our DFT code.", "Only the nearest neighbours are listed, so longer bonds may be left out.", "The remaining notes are on the crystal's structure and ground state.", "The gap in r²SCAN is typically 20 to 30% too narrow, by our tests."], "caution": "Some of these results are doubtful; see the notes after them.", "values": {"host_band_gap_eV": 1.91, "stable_charges": [3, 1, 0, -1], "further_charges_may_be_stable": true, "transition_levels": [{"charges": "+3/+1", "above_valence_band_eV": 0.18, "below_conduction_band_eV": 1.73}, {"charges": "+1/0", "above_valence_band_eV": 0.86, "below_conduction_band_eV": 1.05}, {"charges": "0/-1", "above_valence_band_eV": 0.95, "below_conduction_band_eV": 0.96}]}, "structure": {"cell": {"a": 12.007, "b": 5.73, "c": 5.77, "beta": 118.15}, "sites": [["Cd", "4c", 0.1289, 0, 0.8713], ["Si", "4c", 0.1271, 0.4871, 0.3822], ["As", "2a", 0, 0.7016, 0], ["P", "2b", 0, 0.2861, 0.5], ["P", "4c", 0.2497, 0.2394, 0.2969]], "relaxed_in": "r²SCAN", "starting_structure": "a calculated one from the Open Quantum Materials Database"}, "ground_state": {"method": "r²SCAN", "program": "our DFT code", "energy_above_hull_meV_per_atom": 3, "magnetic_order": "none"}, "notes_on_the_results": {"notes": ["Charges from +3 to −3 were calculated, in a supercell of 48 atoms whose images lie 10.5 Å apart. There, at one mean-value k-point, away from Γ, VASP relaxed 23 defect structures with PBEsol, and then, with r²SCAN, the best at each charge that the defect held. A relaxation stops, often at its first step in the second functional, once it is predicted to gain under 4 meV more in the first or 8 meV in the second, and that gain is counted. One that runs out of steps may have up to 50 meV left. The size correction (after Kumagai and Oba) uses a static permittivity of 12.1 to 12.8 by axis. Of two sites it is on the one that is lowest at a charge of +3, by 0.04 eV in PBEsol. Its other charges were started only there, and on another site its levels may differ.", "As the Fermi level rises through the gap, the defect's charge goes from +3 to +1, then 0, then −1. (+3/+1) lies 0.18 eV above the valence-band top and 1.73 eV below the conduction-band bottom. It takes more than one electron at once, but there the charge +2 lies 0.06 eV higher, so near that a negative U isn't shown. (+1/0) lies 0.86 eV above the valence-band top and 1.05 eV below the conduction-band bottom. (0/−1) lies 0.95 eV above the valence-band top and 0.96 eV below the conduction-band bottom.", "Counting from the valence-band top, the study from r²SCAN's energies, in the same gap, has (+3/+1) at 0.10 eV; (+1/0) at 0.80 eV; (0/−1) at 0.98 eV.", "At a charge of +3, its 2 nearest Si (at first 2.26 Å away) move about 0.65 Å outwards, and its 2 nearest Cd (at first 2.58 Å away) move about 0.4 Å outwards. At a charge of +1, its 2 nearest Si (at first 2.26 Å away) move by up to 0.4 Å outwards and 0.2 Å inwards, and its 2 nearest Cd (at first 2.58 Å away) move by up to 0.2 Å outwards and 0.7 Å inwards. At a charge of 0, with one unpaired electron and 49% of the atoms' spin on two Si and one As, one Cd atom nearby moves 1.3 Å towards the site, and then has 2 Si at 2.83 to 2.89 Å, 2 P at 2.83 to 3.42 Å, 1 As at 2.93 Å and 2 Cd at 3.33 to 3.76 Å. At a charge of −1, one Cd atom nearby moves 1.5 Å towards the site, and then has 2 Si at 2.71 Å, 1 P at 2.89 Å, 1 As at 3.00 Å and 1 Cd at 3.29 Å.", "That near the valence-band top, and at so high a charge, (+3/+1) may not lie in the gap at all, given the error of the correction for the cell's size. Not every starting structure settled in the search for a distortion that traps an electron at a charge of +3, so a lower state at a charge of +2 may have been missed.", "The charge 0 is stable by only 0.04 eV, which is within this method's error, so it may not be stable at all."]}, "run_times": {"this_property": ["Our DFT code, r²SCAN single point (8 atoms, 60 k-points): 8 s on 4 vCPUs (AMD EPYC).", "Our DFT code, HSE06 single point with band energies (8 atoms, 60 k-points, bands at 5 k-points): 96 s on 16 vCPUs (AMD EPYC).", "Our DFT code, r²SCAN single point with band energies (8 atoms, 5×5×5 k-mesh, bands at 4 k-points): 11 s on 4 vCPUs (AMD EPYC).", "Our DFT code, r²SCAN DFPT Γ-point phonons, permittivity and Born charges with their ground state (8 atoms, 96 k-points, further k-points of its own for the field's response): 45 s on 16 vCPUs (AMD EPYC).", "pydefect, finite-size charge corrections, 32 runs: 2 to 4 s each on 4 vCPUs, summing to 68 s.", "Its runs, timed or not, include those on the perfect crystal, and the semilocal search for the defect's structures."]}}